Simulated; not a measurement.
{"formula": "Rb3Mg2USe6", "space_group": "C2/m", "property": "orbital make-up of the electronic states", "method": {"name": "r²SCAN+rVV10, with Löwdin's projections of the states", "program": "our DFT code", "known_error": "In our tests on 61 crystals, our DFT code and VASP agreed within 0.05 eV on a centre and 1 point on a share nine times in ten, but another choice of orbitals often changes a share by 10 to 60% of itself, and typically moves a centre by 0.1 eV, or by 0.3 for an early metal's d and 0.7 for a metal's p."}, "notes": ["Our DFT code projects the states on free atoms' orbitals, made orthogonal by Löwdin's method, and our own script averages over energy, so counts and shares are approximate.", "A shell's centre is the mean energy of the middle 80% of its filled states, over all its element's atoms, and its marks are the means around their 10% and 90% points. Its count includes its share of the bonds, so a formally empty shell has one too.", "Energies are from the valence-band top, and states are counted down to −12 eV, or −17 for Rb 4p, U 6d and Se 4p. A shell may have gaps between its marks, so its centre is a mean and needn't be a level. Weight in a distant band can pull a mark far out, and the centre too.", "In reality the 5f states of U are much changed by spin–orbit coupling and by correlation, which are left out, so their figures are only a rough guide.", "The shares of the highest filled and the lowest empty state are means over any states that are degenerate with them. Those within 0.3 eV can differ, since a flatter band nearby can outweigh that state.", "The rest of the states lies in shells that aren't named, such as most elements' outer s, or in no orbital, as between the atoms. Most metals' empty p shells aren't projected on, so their neighbours' counts and shares take in part of that weight.", "The d shell of U is wide enough to take in part of the neighbours' states, so its weight in the filled states can be too high.", "These states are calculated without spin–orbit coupling, which would split Rb 4p and Se 4p.", "The remaining notes are on the crystal's structure and ground state.", "A partly filled 5f shell has several states in r²SCAN, and a calculation can end in one that is up to 0.1 eV per atom above the lowest, with another gap and another ranking of the magnetic orders.", "The ground state's moments on uranium are the spins alone, without the orbital moments that spin–orbit coupling brings. The real moments on uranium, and their order, may be quite different, or they may vanish.", "r²SCAN puts the filled 5f levels of uranium too high and the empty ones too low, so the real gap may be much wider than r²SCAN's.", "With spin–orbit coupling a gap in r²SCAN+rVV10 is usually too narrow, so it needn't be nearer the real one than the gap without.", "r²SCAN+rVV10 can choose the wrong magnetic order, or give one to a crystal that really has none."], "caution": "The crystal's structure or ground state is in some doubt; see the notes after the results.", "values": {"filled_shells": {"Rb 4p": {"electrons_per_atom": 6.0, "centre_eV": -10.62, "lower_mark_eV": -11.3, "upper_mark_eV": -10.4}, "U 6d": {"electrons_per_atom": 2.6, "centre_eV": null, "lower_mark_eV": null, "upper_mark_eV": -1.3}, "U 5f": {"electrons_per_atom": 2.8, "centre_eV": -0.53, "lower_mark_eV": -1.5, "upper_mark_eV": 0.0}, "Se 4p": {"electrons_per_atom": 4.9, "centre_eV": -1.45, "lower_mark_eV": -2.9, "upper_mark_eV": -0.4}}, "shares_within_0.3_eV_of_the_valence_band_top_percent": {"U 5f": 54, "Se 4p": 45, "the rest": 1}, "shares_within_0.3_eV_of_the_conduction_band_bottom_percent": {"U 5f": 67, "Se 4p": 27, "the rest": 6}, "shares_of_the_highest_filled_state_percent": {"U 5f": 99, "Se 4p": 1}, "shares_of_the_lowest_empty_state_percent": {"U 5f": 74, "Se 4p": 20, "the rest": 6}}, "structure": {"cell": {"a": 7.037, "b": 12.195, "c": 8.222, "beta": 106.53}, "sites": [["Rb", "2a", 0, 0, 0], ["Rb", "4g", 0, 0.3306, 0], ["Mg", "4h", 0, 0.1664, 0.5], ["U", "2d", 0, 0.5, 0.5], ["Se", "4i", 0.2328, 0, 0.6913], ["Se", "8j", 0.2291, 0.3344, 0.69]], "relaxed_in": "r²SCAN+rVV10", "starting_structure": "a calculated one from the Alexandria database"}, "ground_state": {"method": "r²SCAN+rVV10", "program": "our DFT code", "energy_above_hull_meV_per_atom": 0, "magnetic_order": "antiferromagnetic"}, "notes_on_the_results": {"notes": ["Part of U 6d lies far down, among the s bands, which pull its lower mark down to −11.8 eV, and can pull its centre too, which comes out at −3.75 eV, so neither is given as a value.", "The highest energy at which Rb 4p holds most of the states is −10.08 eV, and the next band begins 6.50 eV above that.", "The remaining notes are on the crystal's structure and ground state.", "The ground state's band edges weren't searched for again with spin–orbit coupling, so its gap with that may be too wide."]}, "run_times": {"this_property": ["Our DFT code, r²SCAN+rVV10 single point with density of states (24 atoms, 48 k-points, 280-point k-mesh for the density of states, spin-polarised): 4.4 min on 16 vCPUs (Intel Xeon)."]}}